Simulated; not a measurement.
{"formula": "Gd(SH)S", "space_group": "P2_1/m", "property": "effective masses", "method": {"name": "r²SCAN without spin–orbit coupling or phonons, as the bare bands' conductivity masses, averaged over each edge's carriers at 300 K", "program": "The DFT code and BoltzTraP2 26.3.1", "known_error": "We have no test on magnets, whose masses depend strongly on the functional."}, "notes": ["A carrier's mass is the harmonic mean over directions.", "The distance to the next band is the least at one k-point, among the states within 0.1 eV of the edge.", "The masses are averaged over magnetic domains.", "Spin–orbit coupling on its heavy atoms can change the masses markedly.", "The moments are held in their order, which a real crystal may have lost at 300 K. Another order, even of nearly the same energy, can halve or double a heavy mass.", "The remaining notes are on the crystal's structure and ground state.", "The gap in r²SCAN is typically 20 to 30% too narrow, by our tests.", "r²SCAN can choose the wrong magnetic order, or give one to a crystal that really has none."], "structure": {"cell": {"a": 5.419, "b": 4.239, "c": 7.278, "beta": 109.23}, "sites": [["Gd", "2e", 0.1698, 0.25, 0.3178], ["H", "2e", 0.506, 0.25, 0.9236], ["S", "2e", 0.7218, 0.25, 0.4265], ["S", "2e", 0.7597, 0.25, 0.9392]], "relaxed_in": "r²SCAN", "starting_structure": "a calculated one, made by putting other elements into a structure from the Materials Project or the Crystallography Open Database and relaxing it with the learned potential PET-OMat"}, "values": {"electron_mass_mₑ": 1.5, "electron_masses_by_direction_mₑ": {"at 3° from a": 1.2, "at 3° from the normal to the ab plane": 1.7, "along b": 1.7}, "electron_density_of_states_mass_mₑ": 1.4, "effective_density_of_conduction_states_at_300_K_per_cm3": 4.1e+19, "distance_to_the_next_conduction_band_of_its_spin_eV": 0.32, "hole_mass_mₑ": 0.73, "hole_masses_by_direction_mₑ": {"at 3° from a": 0.36, "along b": 1.1, "at 3° from the normal to the ab plane": 2.3}, "hole_density_of_states_mass_mₑ": 2.5, "effective_density_of_valence_states_at_300_K_per_cm3": 9.7e+19, "distance_to_the_next_valence_band_of_its_spin_eV": 0.09}, "ground_state": {"method": "r²SCAN", "program": "dft", "energy_above_hull_meV_per_atom": 0, "magnetic_order": "antiferromagnetic"}, "notes_on_the_results": {"notes": ["The magnetic cell is twice as large as the crystal's primitive cell. That folds the bands, so the next band can be the same one, brought from another wavevector."]}, "run_times": {"this_property": ["r²SCAN single point with band energies, 5 runs (16 atoms, 120 k-points, spin-polarised): from 29 s (bands at 88 k-points) to 62 s (bands at 320 k-points) on 16 vCPUs (AMD EPYC), summing to 3.5 min.", "BoltzTraP2, band interpolation and Boltzmann transport (16 atoms, 14 bands, 612 irreducible k-points): 10 s on 4 vCPUs (AMD EPYC).", "Together these used 56 vCPU-minutes."]}}